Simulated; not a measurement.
{"formula": "C6H10N18O4", "space_group": "P2_1/c", "property": "electric field gradients and quadrupole couplings", "method": {"name": "r²SCAN+rVV10", "program": "dft", "known_error": "In our tests on 74 crystals, 83 quadrupole couplings of various elements lay typically 10% from the measured ones, and within 25% four times in five, though small ones can be far off."}, "notes": ["The gradients are for atoms at rest. Vzz is the tensor's principal value of largest size. A coupling is the size of eQVzz/h, for the isotope's tabulated quadrupole moment Q (Stone, IAEA, INDC(NDS)-0833, 2021). A site's number counts its element's sites in the structure's order.", "Our tests had no ²H, and no ¹⁴N in a molecule. Where water or a CH₃, NH₃ or NH₄ group turns, a measured coupling is an average, and can be far smaller.", "The remaining notes are on the crystal's structure and ground state.", "In a crystal of molecules, the gap in r²SCAN+rVV10 was typically 35 to 45% narrower than by G₀W₀ in our tests."], "caution": "Some of these results are doubtful; see the notes after them.", "values": {"sites": {"C1": {"Vzz_1e21_V_per_m2": -1.7, "asymmetry": 0.96}, "C2": {"Vzz_1e21_V_per_m2": 1.62, "asymmetry": 0.42}, "C3": {"Vzz_1e21_V_per_m2": 1.6, "asymmetry": 0.46}, "H1": {"Vzz_1e21_V_per_m2": 3.3, "asymmetry": 0.16, "isotope": "2H", "quadrupole_coupling_size_MHz": 0.228, "highest_NQR_line_MHz": 0.18}, "H2": {"Vzz_1e21_V_per_m2": 3.03, "asymmetry": 0.16, "isotope": "2H", "quadrupole_coupling_size_MHz": 0.209, "highest_NQR_line_MHz": 0.165}, "H3": {"Vzz_1e21_V_per_m2": 2.55, "asymmetry": 0.03, "isotope": "2H", "quadrupole_coupling_size_MHz": 0.176, "highest_NQR_line_MHz": 0.134}, "H4": {"Vzz_1e21_V_per_m2": 2.29, "asymmetry": 0.1, "isotope": "2H", "quadrupole_coupling_size_MHz": 0.158, "highest_NQR_line_MHz": 0.122}, "H5": {"Vzz_1e21_V_per_m2": 2.03, "asymmetry": 0.1, "isotope": "2H", "quadrupole_coupling_size_MHz": 0.14, "highest_NQR_line_MHz": 0.109}, "O1": {"Vzz_1e21_V_per_m2": -22.2, "asymmetry": 0.66, "isotope": "17O", "quadrupole_coupling_size_MHz": 13.8, "highest_NQR_line_MHz": 3.85}, "O2": {"Vzz_1e21_V_per_m2": -21.6, "asymmetry": 0.73, "isotope": "17O", "quadrupole_coupling_size_MHz": 13.4, "highest_NQR_line_MHz": 3.71}, "N1": {"Vzz_1e21_V_per_m2": -1.32, "asymmetry": 0.57, "Vzz_axis": "at 60° to its shortest bond (to O)", "isotope": "14N", "quadrupole_coupling_size_MHz": 0.652, "highest_NQR_line_MHz": 0.582}, "N2": {"Vzz_1e21_V_per_m2": -7.81, "asymmetry": 0.38, "Vzz_axis": "at 90° to its shortest bond (to N)", "isotope": "14N", "quadrupole_coupling_size_MHz": 3.86, "highest_NQR_line_MHz": 3.26}, "N3": {"Vzz_1e21_V_per_m2": -9.65, "asymmetry": 0.62, "Vzz_axis": "at 38° to its shortest bond (to C)", "isotope": "14N", "quadrupole_coupling_size_MHz": 4.77, "highest_NQR_line_MHz": 4.31}, "N4": {"Vzz_1e21_V_per_m2": -8.19, "asymmetry": 0.47, "Vzz_axis": "at 41° to its shortest bond (to C)", "isotope": "14N", "quadrupole_coupling_size_MHz": 4.05, "highest_NQR_line_MHz": 3.51}, "N5": {"Vzz_1e21_V_per_m2": -7.95, "asymmetry": 0.5, "Vzz_axis": "at 41° to its shortest bond (to C)", "isotope": "14N", "quadrupole_coupling_size_MHz": 3.93, "highest_NQR_line_MHz": 3.44}, "N6": {"Vzz_1e21_V_per_m2": -8.45, "asymmetry": 0.63, "Vzz_axis": "at 53° to its shortest bond (to N)", "isotope": "14N", "quadrupole_coupling_size_MHz": 4.18, "highest_NQR_line_MHz": 3.79}, "N7": {"Vzz_1e21_V_per_m2": -8.08, "asymmetry": 0.65, "Vzz_axis": "at 53° to its shortest bond (to N)", "isotope": "14N", "quadrupole_coupling_size_MHz": 3.99, "highest_NQR_line_MHz": 3.65}, "N8": {"Vzz_1e21_V_per_m2": 11.3, "asymmetry": 0.95, "Vzz_axis": "towards a neighbouring N", "isotope": "14N", "quadrupole_coupling_size_MHz": 5.57, "highest_NQR_line_MHz": 5.5}, "N9": {"Vzz_1e21_V_per_m2": 6.36, "asymmetry": 0.08, "Vzz_axis": "towards a neighbouring N", "isotope": "14N", "quadrupole_coupling_size_MHz": 3.15, "highest_NQR_line_MHz": 2.42}}}, "structure": {"cell": {"a": 9.217, "b": 5.453, "c": 14.808, "beta": 100.77}, "sites": [["C", "4e", 0.0231, 0.0932, 0.4736], ["C", "4e", 0.0779, 0.5858, 0.1107], ["C", "4e", 0.2356, 0.1103, 0.009], ["H", "4e", 0.3166, 0.1025, 0.2174], ["H", "4e", 0.3132, 0.2201, 0.8082], ["H", "4e", 0.3926, 0.6165, 0.8575], ["H", "4e", 0.4722, 0.5931, 0.1154], ["H", "4e", 0.4775, 0.0988, 0.7082], ["O", "4e", 0.0235, 0.5614, 0.6773], ["O", "4e", 0.1986, 0.7085, 0.2519], ["N", "4e", 0.1008, 0.754, 0.1861], ["N", "4e", 0.145, 0.1973, 0.5269], ["N", "4e", 0.177, 0.0889, 0.6094], ["N", "4e", 0.2727, 0.0664, 0.9282], ["N", "4e", 0.2921, 0.5494, 0.5739], ["N", "4e", 0.3551, 0.6358, 0.4435], ["N", "4e", 0.3667, 0.7035, 0.5298], ["N", "4e", 0.3806, 0.1914, 0.271], ["N", "4e", 0.4591, 0.0058, 0.3301]], "relaxed_in": "r²SCAN+rVV10", "starting_structure": "a measured one from the Crystallography Open Database"}, "ground_state": {"method": "r²SCAN+rVV10", "program": "dft", "energy_above_hull_meV_per_atom": 483, "magnetic_order": "none"}, "notes_on_the_results": {"notes": ["By Löwdin's projections, N3's p orbital along the axis of Vzz holds 1.53 electrons, and the two across it 1.08 each on average; N6's p orbital along the axis of Vzz holds 1.46 electrons, and the two across it 1.08 each on average; N8's p orbital along the axis of Vzz holds 0.99 electrons, and the two across it 1.54 each on average. These counts move charge from anions to cations, so they compare only between sites with like neighbours, and to about 0.03 electron. In our tests such counts followed large changes of a gradient, but not always those of about 10%.", "Where the asymmetry is near 1, Vzz's sign and axis say little."]}, "run_times": {"this_property": ["r²SCAN+rVV10 single point with electric field gradients (76 atoms, 60 k-points): 42 s on 16 vCPUs (Intel Xeon).", "r²SCAN+rVV10 single point (76 atoms, 60 k-points): 85 s on 16 vCPUs (Intel Xeon).", "Together these used 34 vCPU-minutes."]}}